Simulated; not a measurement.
{"formula": "Bi4Ta2O11", "space_group": "P-1", "property": "point defect", "of": {"defect": "Bi on Ta's site", "site": ["Ta", "2i", 0.4155, 0.703, 0.6865]}, "method": {"name": "r²SCAN supercell at one k-point, searched from several starting structures in PBEsol, corrected for its size, and set against HSE06's band edges", "program": "VASP 6.6.1, with our DFT code for the band edges and the permittivity, and pydefect 0.10.1 for the correction", "known_error": "This sort of defect wasn't checked systematically, but donors' levels deeper than 0.1 eV were 0.4 eV from measured ones on average, and anion vacancies' 0.6 eV; formation energies were 0.5 eV off for Schottky and Frenkel pairs, nearly all in halides, and a like calculation of neutral oxygen vacancies was 0.8 eV off."}, "notes": ["The band edges are HSE06's, by our DFT code, 4.1 eV apart. Aligned by the mean electrostatic potential, HSE06's valence-band top lies 0.52 eV below r²SCAN's, and its conduction-band bottom 0.25 eV above r²SCAN's, whose gap is 3.29 eV with the supercell's settings. These values leave out spin–orbit coupling, which narrows the ground state's gap by 0.38 eV. Unless it is said below, a deep level stays put while those edges move, so its depth changes by that edge's shift.", "An electron that might trap itself beside it wasn't sought. This Bi has no valence electron left to give once the defect's charge is 0, so at +2 the further holes are on the host's atoms, some of which may have formed a new bond. Only the nearest neighbours are listed, so longer bonds may be left out.", "The remaining notes are on the crystal's structure and ground state.", "With spin–orbit coupling a gap in r²SCAN is usually too narrow, so it needn't be nearer the real one than the gap without."], "caution": "Some of these results are doubtful; see the notes after them.", "values": {"stable_charges": null, "transition_levels": null, "formation_energy_with_fermi_level_at_valence_band_top_eV": null, "formation_energy_with_fermi_level_in_mid_gap_eV": null}, "structure": {"cell": {"a": 6.613, "b": 7.668, "c": 9.942, "alpha": 79.01, "beta": 89.57, "gamma": 89.87}, "sites": [["Bi", "2i", 0.0679, 0.0488, 0.3169], ["Bi", "2i", 0.1096, 0.5459, 0.3317], ["Bi", "2i", 0.2491, 0.8732, 0.023], ["Bi", "2i", 0.2644, 0.3749, 0.0196], ["Ta", "2i", 0.4105, 0.2024, 0.6906], ["Ta", "2i", 0.4155, 0.703, 0.6865], ["O", "2i", 0.0408, 0.0875, 0.1049], ["O", "2i", 0.0947, 0.6131, 0.118], ["O", "2i", 0.1316, 0.2576, 0.651], ["O", "2i", 0.1315, 0.6565, 0.673], ["O", "2i", 0.2832, 0.2691, 0.2623], ["O", "2i", 0.2862, 0.8542, 0.2629], ["O", "2i", 0.3428, 0.9464, 0.713], ["O", "2i", 0.3884, 0.1754, 0.8947], ["O", "2i", 0.4123, 0.6335, 0.9014], ["O", "2i", 0.4821, 0.4537, 0.685], ["O", "2i", 0.4941, 0.7823, 0.4998]], "relaxed_in": "r²SCAN", "starting_structure": "a calculated one from the Materials Project"}, "ground_state": {"method": "r²SCAN", "program": "our DFT code", "energy_above_hull_meV_per_atom": 0, "magnetic_order": "none"}, "notes_on_the_results": {"notes": ["Charges from +2 to −2 were calculated, in a supercell of 68 atoms whose images lie 10.1 Å apart. There, at one mean-value k-point, away from Γ, VASP relaxed 16 defect structures with PBEsol, and then, with r²SCAN, the best at each charge that the defect held. A relaxation stops, often at its first step in the second functional, once it is predicted to gain under 4 meV more in the first or 8 meV in the second, and that gain is counted. One that runs out of steps may have up to 50 meV left. The size correction (after Kumagai and Oba) uses a static permittivity of 33 to 89 by axis. Of two sites it is on the one that is lowest at a charge of 0, by 0.01 eV in PBEsol. Its other charges were started only there, and on another site its levels may differ.", "The defect's levels aren't settled, since the search for a trapped hole found only one that has at most a quarter of its orbital on any one atom, and whose depth this method can't give. Such a carrier can still be a small polaron that one atom shares with its neighbours. By r²SCAN or r²SCAN+rVV10, with the self-interaction taken out, most that we examined had over two thirds of their orbital on seven atoms.", "What follows is what came out all the same, and none of it is settled. As the Fermi level rises through the gap, the defect's charge goes from +2 to 0, then −2. (+2/0) isn't settled: at a charge of +1, its electron might trap itself in so polar a crystal, and no distortion that would trap it was calculated. Whatever that state's energy, the charges +2 and 0 cross 0.89 eV above the valence-band top and 3.17 eV below the conduction-band bottom. The charge of 0 may not be stable at all, since the state at a charge of +1 may lie lower. (0/−2) lies 1.79 eV above the valence-band top and 2.27 eV below the conduction-band bottom. It takes more than one electron at once (negative U), and there the charge −1 lies 0.21 eV higher.", "At a charge of 0, it has 6 O at 2.06 to 2.13 Å, where Ta had 6 O at 1.91 to 2.10 Å. At a charge of +2, it has 6 O at 2.06 to 2.15 Å, where Ta had 6 O at 1.91 to 2.10 Å. At a charge of −2, it has 6 O at 2.22 to 2.37 Å, where Ta had 6 O at 1.91 to 2.10 Å.", "Formation energy, not settled: 0.75 eV with the Fermi level in mid-gap (−0.55 eV at the valence-band top and −3.30 eV at the conduction-band bottom), under the conditions of growth that favour the defect most, with chemical potentials, counted from the elements at 0 K, of −1.59 eV for Bi and −8.61 eV for Ta, in equilibrium with O₂ gas at 1000 K and 1 bar and solid Bi₃TaO₇ (structure by analogy). Under the conditions that favour it least, it costs 1.20 eV more. Where the energy is below zero, the defect would form until it had moved the Fermi level.", "At a charge of 0 the defect can capture an electron from the conduction-band bottom, which frees 2.06 eV. Its luminescence isn't settled, since its levels aren't, so these numbers are only for information. The atoms then move, by 2.5 amu^½ Å in mass-weighted distance, and give 1.09 eV to phonons, so the emission peaks at 0.97 eV. Of that relaxation, 0.32 eV is the correction for the cell's size, mostly for the ions' polarisation beyond it. The motion and its forces are only those within the cell. By the forces that set off that motion, the phonons' mean energy is 79 meV, and so the Huang–Rhys factor is 14. That makes the band 0.69 eV wide at half its height in the cold, and 0.72 eV at 300 K. The two states' parabolas cross 0.22 eV up, which is the classical barrier to capture without light. Any error in HSE06's gap passes into these energies. This capture is at the level (0/−1), 2.00 eV above the valence-band top and 2.06 eV below the conduction-band bottom. That isn't among the levels above, since the state at a charge of −1 misses being stable by 0.21 eV where it comes nearest. In that state, with one unpaired electron and 84% of the atoms' spin on six O and one Bi, it has 6 O at 2.13 to 2.27 Å, where Ta had 6 O at 1.91 to 2.10 Å.", "These further numbers aren't settled. At a charge of +1 the search for a trapped hole found one that is bound by 0.61 eV, but only 22% of it lies on its leading atom. The distortion that traps the hole costs 0.73 eV, so that its light would peak at 2.72 eV. With a calculated band mass of 1.8 free-electron masses, a hydrogen-like model would bind the electron at a charge of +1 by roughly 0.027 eV.", "The remaining notes are on the crystal's structure and ground state.", "The ground state's band edges weren't searched for again with spin–orbit coupling, so its gap with that may be too wide.", "Without spin–orbit coupling, a wide gap in r²SCAN of an oxide of Bi is typically within about 10% of the measured edge of absorption."]}, "run_times": {"this_property": ["Our DFT code, r²SCAN single point (34 atoms, 18 k-points): 9 s on 16 vCPUs (AMD EPYC).", "Our DFT code, HSE06 single point with band energies (34 atoms, 18 k-points, bands at 2 k-points): 4.4 min on 16 vCPUs (AMD EPYC).", "Our DFT code, r²SCAN single point with band energies (34 atoms, 48 k-points, bands at 4 k-points): 16 s on 16 vCPUs (AMD EPYC).", "Our DFT code, r²SCAN DFPT Γ-point phonons, permittivity and Born charges with their ground state (34 atoms, 18 k-points, further k-points of its own for the field's response): 2.5 min on 16 vCPUs (AMD EPYC).", "pydefect, finite-size charge corrections, 26 runs: 2 to 4 s each on 4 vCPUs (AMD EPYC), summing to 69 s.", "Its runs, timed or not, include those on the perfect crystal, and any on an element, but not those behind its hull of competing phases."]}}